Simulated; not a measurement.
{"formula": "AgMoF6", "space_group": "P-1", "property": "refractive index and optical absorption", "method": {"name": "r²SCAN+U by independent particles, moved to HSE06's gap, without excitons, local fields, phonons or spin–orbit coupling", "program": "dft", "known_error": "We have no test on magnets, and in our tests on 54 other crystals with direct gaps over 1.2 eV, it missed the refractive index measured below the gap by 3% on average."}, "notes": ["In a magnet one shift for all transitions is crude, and those within an ion's own shell, which colour many such crystals, are missing.", "The onsets share the error of HSE06's gap. In our one test on a magnet of a 4d or 5d metal HSE06's gap was about 2 eV wider than the measured one, and in 44 magnetic insulators of 3d metals it missed by 0.7 eV on average.", "The remaining notes are on the crystal's structure and ground state.", "The gap in r²SCAN+U may be too narrow, but a U on Mo or W can also open a gap in a crystal that is really a metal.", "r²SCAN+U can choose the wrong magnetic order, or give one to a crystal that really has none.", "A U can give moments to a compound with one d electron that really has none, as it does the metal SrVO₃, and VO₂, whose ions really pair."], "caution": "Some of these results are doubtful; see the notes after them.", "structure": {"cell": {"a": 5.108, "b": 5.257, "c": 6.091, "alpha": 116.05, "beta": 90.23, "gamma": 118.69}, "sites": [["Ag", "1a", 0, 0, 0], ["Mo", "1f", 0.5, 0, 0.5], ["F", "2i", 0.122, 0.8403, 0.2884], ["F", "2i", 0.287, 0.8503, 0.7178], ["F", "2i", 0.4366, 0.5746, 0.2909]], "relaxed_in": "r²SCAN+U (U = 2.7 eV on Mo)", "starting_structure": "a guess, made by putting other elements into another crystal's structure, and relaxing or resizing it with learned potentials"}, "values": {"refractive_index_at_long_wavelengths": 1.74, "electronic_permittivity": 3.01, "refractive_index_at_589_nm": 1.94, "refractive_index_at_589_nm_by_polarisation": {"at 40° from a": 1.82, "at 6° from b": 1.95, "at 43° from c": 2.05}, "birefringence_at_long_wavelengths": 0.094, "birefringence_at_589_nm": 0.23, "abbe_number": null, "onset_of_direct_absorption_at_1_per_μm_eV": 2.11, "onset_above_band_gap_eV": 0.22, "onset_of_direct_absorption_at_10_per_μm_eV": 2.65, "direct_absorption_at_589_nm_per_μm": 0.88, "efficiency_of_an_ideal_solar_cell_0.5_μm_thick_by_direct_absorption_percent": 17.9}, "ground_state": {"method": "r²SCAN+U", "program": "dft", "energy_above_hull_meV_per_atom": 0, "magnetic_order": "ferromagnetic", "kind_of_order_is_decided_in_this_method": false}, "notes_on_the_results": {"notes": ["Every transition is moved up by 0.76 eV, which makes the least direct gap 1.99 eV, as in HSE06. The band gap in HSE06 is 1.89 eV, and without phonons nothing is absorbed between the two.", "The transition across r²SCAN+U's least direct gap, at Γ, is forbidden or nearly so: its Kane energy 2|p|²/m is under 0.01 eV. No transition at that point up to 3.0 eV higher has a mean Kane energy of 1 eV.", "Some polarisation reaches 1 per μm at 2.07 eV, and at 2.18 eV all of them do, a spread of 0.11 eV. The first polarisation lies at 42° from c and the last at 52° from a, 84° apart.", "Up to 9 eV, the mean ε₂, smoothed, has 5 peaks, of which the lowest in energy and the most prominent are 1.3 at 2.7 eV, 2.1 at 3.3 eV, 0.74 at 3.9 eV and 3.4 at 6.7 eV.", "Light of 589 nm lies above the direct gap, so the index there is the real part of a complex one, which we haven't tested and which can change fast with the wavelength. The mean index rises by 0.1523 from 656 to 486 nm, for an Abbe number of 6.2, which doesn't count, since the crystal absorbs at or near those wavelengths.", "Sunlight (AM1.5G) offers 17.2 mA/cm² above the band gap of 1.89 eV, of which a film 500 nm thick on a mirror, with no reflection at its front, absorbs 12.3 by direct transitions. With only the radiative loss of a perfect absorber with that gap, a film's efficiency would be 17.9%.", "The remaining notes are on the crystal's structure and ground state.", "The magnetic order is undecided, since the lowest states are too close to rank with confidence.", "The gap depends on the order: in r²SCAN+U and on the same k-points, another state, with opposed spins and no net moment, has a gap that is 0.24 eV wider."]}, "run_times": {"this_property": ["HSE06 single point with band energies (8 atoms, 60 k-points, bands at 7 k-points, spin-polarised): 34 s on 16 vCPUs (AMD EPYC).", "r²SCAN+U single point with independent-particle optics, 2 runs (8 atoms, 288 k-points, spin-polarised): 31 s (1 k-point for the optics, 17 empty bands) and 3.7 min (32 empty bands) on 16 vCPUs (AMD EPYC).", "Together these used 76 vCPU-minutes."]}}